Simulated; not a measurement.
{"formula": "BaDy2MnO5", "space_group": "Pnma", "property": "lattice thermal conductivity", "of": {"temperature_K": 600}, "method": {"name": "the phonons' Boltzmann equation with three-phonon, four-phonon and isotope scattering but none by spins, and wave-like tunnelling between branches, on forces from r²SCAN+U", "program": "Our DFT code, phono3py 4.13 and FourPhonon 1.3, with our own scripts for the force constants", "known_error": "In our test of r²SCAN near 300 K on 7 crystals with such strongly damped phonons, it was typically a factor of 1.4 from the measured value, and mostly too low. None of those was a metal or a magnet, or held hydrogen."}, "notes": ["The conductivity is a mean over directions, for the perfect lattice as it is at 0 K, whether or not that survives to this temperature.", "The force constants were fitted to the forces in 40 randomly displaced supercells, with Born charges found by perturbation theory in our DFT code with PBEsol+U, on the crystal as relaxed in that, with a U of 3.9 eV on Mn.", "The forces are those of the antiferromagnetic state that was calculated, at 0 K. Heat that the spins carry is left out, and so is their scattering of phonons. That scattering would lower the lattice's part, above all where the spins are disordered. In our test at 300 K, MnF₂, MnO and MnTe, and NiO and Fe₂O₃ with a U, came out at 0.7 to 1.4 times their measured conductivities, but Cr₂O₃ at 3.4 times.", "The strongest bonds set the cubic forces' share, which says little of a loosely held atom.", "The carriers' medians are weighted by the heat that each mode carries, and that of the free path needn't be the product of the other two. These medians follow whichever modes still carry the heat, so more scattering can raise them.", "Branches are counted from the lowest at each wavevector.", "The phonons' mesh has 147 wavevectors, and a listed mode's share of the heat is that of all its equivalent wavevectors together. The modes nearest Γ also stand for the longer waves that the mesh misses, so their shares, and those of the lowest frequencies, depend on the mesh.", "Tunnelling between branches is in the conductivity, and is left out of the shares of the heat and of the medians.", "The 4f levels of Dy, which scatter phonons and hold heat in a real crystal, are left out.", "An element's sites are numbered in the order in which the structure lists them.", "The heat capacity and the diffusivity too are the vibrations' alone.", "Wavevectors q are in the reciprocal axes of the conventional cell.", "Our tests of these vibrations against measurement had no crystal with a partly filled 4f shell in the core.", "The remaining notes are on the crystal's structure and ground state.", "Dy is calculated as trivalent, with its 4f electrons held in the core, so their moment and levels are left out. Its PAW file is pslibrary's, regenerated with an added f projector that was set by agreement with VASP.", "In our tests on oxides of divalent Mn or Ni, the gap in r²SCAN with a U was mostly too narrow, by up to 1.8 eV.", "r²SCAN+U can choose the wrong magnetic order, or give one to a crystal that really has none."], "caution": "Some of these results are doubtful; see the notes after them.", "structure": {"cell": {"a": 12.4, "b": 5.75, "c": 7.126}, "sites": [["Ba", "4c", 0.1006, 0.25, 0.0819], ["Dy", "4c", 0.2066, 0.25, 0.6243], ["Dy", "4c", 0.4257, 0.25, 0.9012], ["Mn", "4c", 0.3479, 0.25, 0.3087], ["O", "4c", 0.3989, 0.25, 0.5786], ["O", "8d", 0.0649, 0.4991, 0.6639], ["O", "8d", 0.2243, -0.0007, 0.3624]], "relaxed_in": "r²SCAN+U (U = 1.7 eV on Mn)", "starting_structure": "a measured one from the Crystallography Open Database"}, "values": {"conductivity_W_per_m_K": 1.9, "conductivity_by_axis_W_per_m_K": {"a": 1.8, "b": 2.2, "c": 1.8}, "isotopically_pure_conductivity_W_per_m_K": 1.9, "conductivity_in_100_nm_grains_W_per_m_K": 1.7, "conductivity_by_axis_within_one_100_nm_grain_W_per_m_K": {"a": 1.6, "b": 1.9, "c": 1.4}, "frequency_below_which_heat_is_carried_in_100_nm_grains_cm-1": {"50%": 55, "90%": 271}, "percent_of_heat_by_the_lowest_three_branches_in_100_nm_grains": 57, "lattice_thermal_diffusivity_mm2_per_s": 0.68, "isochoric_heat_capacity_MJ_per_m3_K": 2.8, "heat_carriers": {"median_free_path_nm": 19, "median_speed_km_per_s": 2.6, "median_lifetime_ps": 5.7, "percent_of_heat_capacity_that_carries_half_the_heat": 0.45}, "frequency_below_which_heat_is_carried_cm-1": {"50%": 49, "90%": 192}, "percent_of_heat_by_frequency_cm-1": {"0 to 50": 52, "50 to 100": 28, "100 to 150": 8, "150 to 200": 3, "200 to 250": 1, "250 to 300": 1, "300 to 350": 2, "350 to 400": 2, "over 400": 3}, "percent_of_heat_by_branch": {"1": 22, "2": 25, "3": 16, "4": 5, "5": 7, "6": 0, "7 to 108": 25}, "modes_that_carry_the_most_heat": [{"branch": 3, "at": "q = (0, 0, 1/7)", "equivalent_wavevectors": 2, "frequency_cm-1": 34, "speed_km_per_s": 4.9, "lifetime_ps": 16, "percent_of_heat": 4.9}, {"branch": 3, "at": "q = (0, 1/7, 0)", "equivalent_wavevectors": 2, "frequency_cm-1": 49, "speed_km_per_s": 5.6, "lifetime_ps": 8.9, "percent_of_heat": 4.7}, {"branch": 3, "at": "q = (0, 1/7, 1/7)", "equivalent_wavevectors": 4, "frequency_cm-1": 56, "speed_km_per_s": 4.9, "lifetime_ps": 5.9, "percent_of_heat": 3.8}, {"branch": 2, "at": "q = (0, 0, 1/7)", "equivalent_wavevectors": 2, "frequency_cm-1": 22, "speed_km_per_s": 3.1, "lifetime_ps": 28, "percent_of_heat": 3.5}, {"branch": 2, "at": "q = (1/3, 0, 0)", "equivalent_wavevectors": 2, "frequency_cm-1": 28, "speed_km_per_s": 2.9, "lifetime_ps": 20, "percent_of_heat": 3.4}, {"branch": 2, "at": "q = (1/3, 0, 1/7)", "equivalent_wavevectors": 4, "frequency_cm-1": 32, "speed_km_per_s": 2.8, "lifetime_ps": 15, "percent_of_heat": 3.4}, {"branch": 5, "at": "q = (1/3, 0, 1/7)", "equivalent_wavevectors": 4, "frequency_cm-1": 60, "speed_km_per_s": 4.4, "lifetime_ps": 5.7, "percent_of_heat": 3.3}, {"branch": 1, "at": "q = (1/3, 1/7, 1/7)", "equivalent_wavevectors": 8, "frequency_cm-1": 38, "speed_km_per_s": 2.6, "lifetime_ps": 8.5, "percent_of_heat": 2.9}], "heat_capacity_weighted_anharmonic_linewidth_percent_of_frequency": 6.6, "cubic_forces_at_classical_thermal_displacements_percent_of_harmonic": 20, "four_phonon_percent_of_heat_carrying_phonons_scattering": 14, "tunnelling_percent_of_conductivity": 34}, "ground_state": {"method": "r²SCAN+U", "program": "our DFT code", "energy_above_hull_meV_per_atom": 0, "magnetic_order_without_4f_moments": "antiferromagnetic"}, "notes_on_the_results": {"notes": ["The conductivity would be 11% higher without four-phonon scattering, and unchanged in the relaxation-time approximation.", "Our own correction for the longest sound waves, which phono3py's mesh samples poorly, gives 13% of the conductivity.", "The grains' walls are taken to scatter every phonon. The conductivity in grains includes 0.65 W/(m K) of tunnelling, which was calculated again with the walls' scattering added to the modes' widths. The values by axis within one grain include tunnelling.", "Tunnelling isn't calculated again for the mean values without four-phonon scattering and with one isotope of each element, but is held at 0.65 W/(m K).", "By the fitted force constants, the lowest optical mode at Γ is 56 cm⁻¹, moving the atoms mostly along b, with 53% of its kinetic energy on Dy (45% on Dy1), 24% on Ba and 15% on O (10% on O3); and the lowest mode of the waves that double the cell, at q = (1/2, 0, 0), is 32 cm⁻¹, moving the atoms mostly along b, with 55% of its kinetic energy on Dy (30% on Dy1 and 25% on Dy2), 23% on Ba and 13% on O. Under 40 cm⁻¹ the fit can be off by tens of cm⁻¹, and can hide a weak instability. A mode can be low because its atoms are heavy, so these shares needn't show which atom is held most loosely.", "At 600 K its phonons are strongly damped. Heat then also shifts their frequencies, which is left out, and can change the value by a third or more.", "A separate calculation of its harmonic spectrum, by frozen waves, found no imaginary mode at its own wavevectors.", "The remaining notes are on the crystal's structure and ground state.", "In rougher runs, whose k-points may differ, another magnetic order lies level with the one that is given, and has a gap in r²SCAN+U that is about 0.3 eV wider."]}, "run_times": {"this_property": ["Drawing of randomly displaced supercells: 3 s on 4 vCPUs (AMD EPYC).", "Our DFT code, r²SCAN+U single point, 44 runs (spin-polarised): from 46 s (144 atoms, 4 k-points) to 5.6 min (180 atoms, 2×2×2 k-mesh) on 16 vCPUs, summing to 1.7 h.", "Our DFT code, PBEsol+U single point (36 atoms, 16 k-points, spin-polarised): 2.3 min on 4 vCPUs (Intel Xeon).", "Our DFT code, PBEsol+U single point (36 atoms, 80 k-points, spin-polarised): 98 s on 16 vCPUs (Intel Xeon).", "Our DFT code, PBEsol+U relaxation (36 atoms, 16 k-points, spin-polarised, 7 steps): 3.6 min on 16 vCPUs (Intel Xeon).", "Our DFT code, PBEsol+U single point with band energies, 2 runs (36 atoms, 80 k-points, spin-polarised): 3.5 min (bands at 27 k-points) and 4.6 min (bands at 58 k-points) on 16 vCPUs (Intel Xeon).", "Our DFT code, PBEsol+U DFPT permittivity and Born charges with their ground state (36 atoms, 36 k-points, 144-point k-mesh for the field's response in a reduced basis, spin-polarised): 19 min on 16 vCPUs (Intel Xeon).", "phono3py and FourPhonon, phonon Boltzmann transport with three-phonon scattering and randomly sampled four-phonon processes, after a fit of force constants to given forces (36 atoms, 147 three-phonon q-points): 7.2 min on 16 vCPUs (Intel Xeon).", "Together these used 37 vCPU-hours."]}}